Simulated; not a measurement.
{"material": "amorphous Si₅₇Ca₂₄Ba₁₉ oxide", "nominal_atomic_percent": {"Ba": 7.39, "Ca": 9.34, "O": 61.09, "Si": 22.18}, "how_its_cells_were_made": "The learned potential PET-MAD-S 1.6 cooled 6 melts of about 99 atoms (starting temperature 3900 to 4300 K) at 85 to 95 K/ps, with its pressure corrected to DFT's, to 45% of their starting temperature, and then to 300 K in a few ps. VASP, in r²SCAN+rVV10 without spin, then relaxed each glass's atoms and volume at 0 K. Springs kept the hot anions from pairing. So fast a quench leaves more disorder than a real glass has, and the composition may really crystallise or unmix.", "cell": "Number 6 of 6. One cell's values scatter about the glass's.", "atoms_in_the_cell": {"Ba": 7, "Ca": 10, "O": 61, "Si": 22}, "structure": {"method": "A learned potential's quench, last relaxed in r²SCAN+rVV10 by our DFT code.", "cubic_cell_side_angstrom": 11.57, "positions_angstrom": {"Ba": [[9.99, 4.02, 3.73], [8.17, 2.57, 8.33], [5.14, 7.38, 3.32], [1.91, 1.88, 4.04], [2.59, 8.05, 6.97], [8.01, 8.09, 8.53], [0.64, 2.22, 9.51]], "Ca": [[11.21, 10.67, 7.69], [9.0, 8.0, 0.25], [0.91, 4.82, 6.59], [10.02, 10.81, 3.43], [5.8, 3.14, 5.0], [2.08, 10.19, 9.89], [5.45, 5.61, 6.89], [7.53, 11.27, 0.08], [1.17, 7.72, 3.58], [6.5, 10.24, 5.89]], "O": [[11.55, 8.91, 11.42], [4.22, 8.29, 10.61], [5.58, 3.42, 7.47], [6.92, 10.47, 8.15], [6.85, 8.57, 11.31], [2.64, 0.82, 10.33], [5.45, 10.62, 10.39], [4.37, 3.26, 9.8], [4.02, 1.09, 1.04], [7.67, 2.17, 3.71], [7.45, 4.83, 5.61], [1.81, 11.19, 7.8], [4.61, 9.43, 4.98], [2.97, 6.87, 4.43], [9.36, 3.85, 10.31], [8.53, 0.39, 1.95], [11.06, 1.66, 2.84], [11.5, 2.91, 5.79], [3.33, 0.08, 5.62], [9.2, 8.72, 2.31], [3.37, 10.86, 3.1], [2.48, 4.52, 11.03], [8.22, 11.14, 4.68], [8.65, 3.05, 1.39], [11.56, 11.17, 10.05], [4.87, 5.66, 10.91], [10.02, 7.42, 9.91], [1.45, 1.44, 1.12], [9.39, 6.5, 6.19], [9.12, 1.95, 5.69], [8.27, 6.7, 3.83], [2.84, 8.41, 2.17], [4.33, 10.79, 7.95], [4.78, 5.09, 4.65], [11.17, 0.21, 5.45], [6.57, 1.13, 5.9], [6.37, 1.77, 1.45], [3.15, 5.51, 6.63], [0.81, 6.54, 10.74], [10.06, 8.86, 7.11], [8.28, 1.53, 10.76], [10.71, 6.47, 2.86], [5.73, 1.21, 8.93], [4.56, 3.63, 0.9], [10.3, 8.41, 4.56], [2.98, 6.44, 9.3], [0.83, 8.54, 8.95], [3.48, 1.76, 7.67], [2.05, 4.35, 4.56], [10.52, 1.34, 7.76], [6.86, 7.43, 5.98], [4.92, 9.67, 1.21], [2.53, 10.61, 0.62], [5.49, 7.02, 8.66], [11.11, 11.18, 1.13], [4.5, 2.43, 3.29], [10.72, 2.11, 0.18], [1.04, 4.69, 8.79], [9.27, 10.1, 11.04], [1.89, 9.52, 4.88], [0.37, 7.02, 6.07]], "Si": [[11.56, 7.82, 10.13], [7.93, 6.35, 5.43], [10.68, 1.56, 6.16], [3.36, 9.84, 1.8], [9.19, 2.7, 11.38], [3.27, 10.27, 4.64], [4.46, 6.84, 9.85], [4.85, 2.27, 1.77], [9.62, 7.55, 3.31], [7.84, 1.8, 2.11], [5.66, 11.15, 8.84], [10.5, 7.74, 6.09], [10.83, 10.4, 11.25], [5.4, 9.21, 11.28], [2.67, 0.67, 0.33], [7.9, 1.09, 5.01], [3.22, 5.37, 4.99], [4.76, 2.46, 8.44], [3.17, 0.2, 7.25], [4.08, 4.23, 11.06], [1.76, 5.53, 9.93], [11.4, 1.22, 1.35]]}}, "density": {"method": "The volume that VASP's r²SCAN+rVV10 gave after the learned potential's quench.", "known_error": "It was 4% from the measured density (root mean square) in 45 oxide glasses and dense films.", "g_per_cm3": 3.17}, "thermal_conductivity": {"method": "Calculated by the harmonic theory of Allen and Feldman, in r²SCAN+rVV10 without spin, by our plane-wave PAW DFT code. That relaxed the cell's atoms again at its volume, to 0.003 eV/Å, and found its force constants by perturbation theory, at 500 eV and Γ. They were interpolated to 4×4×4 wavevectors, with the long-ranged forces of the Born charges. A mode's diffusivity sums its couplings to the others by the heat flux, and we gave that sum's delta function a Gaussian's standard deviation of 1.2 meV, which is four spacings of the lower half of the modes. The modes have Bose–Einstein statistics, and the structure is frozen at every temperature. Anharmonicity, the long free paths of sound waves, any electrons' heat and a film's interfaces are left out.", "known_error": "It usually reads low, and it failed its check on films. For about 55 bulk oxide glasses at room temperature, it gave a median 0.8 of the measured value, and 0.65 to 1.1 for eight in ten. About a quarter of those were measured as diffusivities, which we multiplied by our own heat capacities. For 19 oxide and nitride films the median was 0.8 too, but that range was 0.5 to 1.6, and it predicted the changes between one laboratory's films no better than assuming none. In–Zn and In–Ga–Zn oxides read 0.45 to 0.75, and no oxide of Hf or Zr could be checked. Other temperatures are nearly unchecked, and the cold values can be much lower still, as Si₃N₄'s was at 100 K.", "at_300_k_w_per_m_k": 0.601, "along_x_y_and_z_at_300_k_w_per_m_k": [0.621, 0.58, 0.602], "by_temperature_w_per_m_k": {"100 K": 0.35, "150 K": 0.454, "200 K": 0.52, "250 K": 0.567, "300 K": 0.601, "400 K": 0.647, "500 K": 0.676, "600 K": 0.695}}, "dielectric_response": {"method": "Perturbation theory in r²SCAN+rVV10 by our DFT code, on a shifted 2×2×2 mesh, with the ions' part from the harmonic modes at Γ. One soft mode can dominate that part in a cell.", "known_error": "These weren't themselves checked against measurements. In 356 oxide cells both constants were a median 2% above those of a method in VASP, whose static constant erred by about 25% against measured oxides. That one was 1.6 to 1.8 times too high for five of nine films with much La or Zr, and only 0.4 to 0.6 of the four highest measured constants, those of Nb₂O₅, SrTa₂O₆, LaLuO₃ and a bismuth borate.", "electronic_dielectric_constant": 2.57, "static_dielectric_constant": 9.02, "mean_born_charges_e": {"Ba": 2.57, "Ca": 2.3, "O": -1.76, "Si": 3.0}}, "run_times": ["r²SCAN+rVV10 relaxation, perturbation theory with a field and Allen–Feldman sums in our DFT code (100 atoms): 614 s on 16 vCPUs (AMD EPYC)."]}